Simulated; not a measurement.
{"formula": "MgV4O8", "space_group": "C2", "property": "orbital make-up of the electronic states", "method": {"name": "r²SCAN+U (U = 1 eV on V), with Löwdin's projections of the states", "program": "our DFT code", "known_error": "In our tests on eleven compounds of Cr to Ni, VASP's U, which acts on other orbitals than our DFT code's, gave the d states 1 to 9 points more of the valence edge, in one made the lowest empty state another band's, and moved the d states' centre up by up to 0.4 eV and the anion's p down by up to 0.6 in the five where those were compared, while another choice of orbitals often changes a share by 10 to 60% of itself."}, "notes": ["Our DFT code projects the states on free atoms' orbitals, made orthogonal by Löwdin's method, and our own script averages over energy, so counts and shares are approximate.", "A shell's centre is the mean energy of the middle 80% of its filled states, over all its element's atoms, and its marks are the means around their 10% and 90% points. Its count includes its share of the bonds, so a formally empty shell has one too.", "What a shell has below the lowest energy that is counted, as in the 2s bands of N, O and F, is left out, so its count can be short.", "Energies are from the valence-band top, and states are counted down to −12 eV. A shell may have gaps between its marks, so its centre is a mean and needn't be a level. Weight in a distant band can pull a mark far out, and the centre too.", "The U lowers the filled states of the shell that it acts on and raises the empty ones, so these figures depend on its size.", "The shares of the highest filled and the lowest empty state are means over any states that are degenerate with them. Those within 0.3 eV can differ, since a flatter band nearby can outweigh that state.", "The rest of the states lies in shells that aren't named, such as most elements' outer s, or in no orbital, as between the atoms. Most metals' empty p shells aren't projected on, so their neighbours' counts and shares take in part of that weight.", "The remaining notes are on the crystal's structure and ground state.", "The crystal's structure is within 0.1 Å of space group Imm2.", "In our tests on oxides, the gap in r²SCAN with a U missed measured ones by 0.5 eV on average, and was about as often too wide as too narrow.", "r²SCAN+U can choose the wrong magnetic order, or give one to a crystal that really has none.", "With a U, an order of the d orbitals can distort a crystal far more than it really does."], "caution": "The crystal's structure or ground state is in some doubt; see the notes after the results.", "values": {"filled_shells": {"V 3d": {"electrons_per_atom": 3.0, "centre_eV": -3.29, "lower_mark_eV": -6.2, "upper_mark_eV": -0.3}, "O 2p": {"electrons_per_atom": 5.0, "centre_eV": -4.48, "lower_mark_eV": -6.2, "upper_mark_eV": -2.7}}, "shares_within_0.3_eV_of_the_valence_band_top_percent": {"V 3d": 75, "O 2p": 23, "the rest": 3}, "shares_within_0.3_eV_of_the_conduction_band_bottom_percent": {"V 3d": 78, "O 2p": 20, "the rest": 3}, "shares_of_the_highest_filled_state_percent": {"V 3d": 74, "O 2p": 24, "the rest": 2}, "shares_of_the_lowest_empty_state_percent": {"V 3d": 72, "O 2p": 23, "the rest": 5}}, "structure": {"cell": {"a": 8.502, "b": 7.995, "c": 5.974, "beta": 134.23}, "sites": [["Mg", "2a", 0, 0, 0], ["V", "4c", 0.0001, 0.6096, 0.7513], ["V", "4c", 0.2424, 0.8826, 0.7447], ["O", "4c", 0.0023, 0.8635, 0.7278], ["O", "4c", 0.0034, 0.3893, 0.2258], ["O", "4c", 0.2076, 0.6189, 0.2069], ["O", "4c", 0.222, 0.631, 0.7202]], "relaxed_in": "r²SCAN+U (U = 1 eV on V)", "starting_structure": "a calculated one from the Materials Project"}, "ground_state": {"method": "r²SCAN+U", "program": "our DFT code", "energy_above_hull_meV_per_atom": 83, "magnetic_order": "antiferromagnetic"}, "notes_on_the_results": {"notes": ["The remaining notes are on the crystal's structure and ground state.", "The crystal's relaxation began in space group Imm2 with 13 atoms in the primitive cell, and didn't keep that symmetry.", "Another structure of this formula, one from the Materials Project in space group C2/m, lies 16 meV per atom below the crystal.", "The electrons with a U may settle in several states, and this is the lowest that a search found in this cell."]}, "run_times": {"this_property": ["Our DFT code, r²SCAN+U single point with density of states (26 atoms, 100 k-points, 700-point k-mesh for the density of states, spin-polarised): 3.6 min on 16 vCPUs (AMD EPYC)."]}}